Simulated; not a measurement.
{"material": "amorphous SiO₂/largely crystalline HfO₂ with an oxide layer of 50% Cs and 50% Tl", "family": "dipole layers between amorphous silica and largely crystalline hafnia", "design": {"dopant": "Tl", "codopant": "Cs", "share": 50}, "added_cations_1e14_per_cm2": {"Cs": 3.63, "Tl": 3.63}, "method": "Learned potentials made this structure. NEP89 quenched the two films, and PET-MAD relaxed them, and then, with every mass set to 25 u, melted the middle of the stack at 5000 K, held it at 3200 K for 4.5 ps, cooled it to 1400 K in 9 ps and then to 100 K, and relaxed it. r²SCAN at 500 eV (PAW, Γ point, dipole correction) then relaxed it for up to 12 steps, towards 0.12 eV/Å. Atoms tagged 0 stayed where the potentials put them, and those tagged 2 moved as one body. The undoped stacks' and crystalline oxides' values were calculated beforehand in the DFT code, with the same PAW files. A threshold shift is the vacuum step of a blank, which is the same stack with a layer of HfO₂, less this stack's.", "check_against_measurements": "This method missed its check: for six elements, differences between mean shifts were 0.32 V off, where 0.25 was allowed and predicting no change gives 0.44. That supports a large change's direction, and not its size. The other quantities are unchecked. No measured shift was compared for Cs. No measured shift was compared for Tl.", "limits": "There is no silicon channel, gate metal or fixed charge, and the layer was put at the interface by hand. The potentials have no explicit long-range electrostatics. PET-MAD's energies favour large dipoles more than r²SCAN's do, so it probably exaggerates differences between layers. The slab's free faces can set its gap. The melt's height is fixed by an assumed volume for each oxide, which the added thickness mostly repeats.", "note": "This is one small glass. Its step scatters from glass to glass by 0.6 to 1.2 V, depending on the layer, so only the mean of many is a prediction. A state's shares are as the DFT code divides it among the atoms, and another division would give other shares.", "zero_of_the_shifts": "The blank only adds HfO₂ to HfO₂, which should shift nothing, yet its vacuum step lies 0.26 ± 0.05 V from that of the stack with no layer, for an unknown cause. So the zero of these shifts is unsure by about that much, and those from the blank were mostly more negative than the measured ones.", "threshold_shift_of_all_cells_V": {"mean": -1.722, "standard_error": 0.103, "cells": 122, "mean_from_the_stack_with_no_layer": -1.457}, "r2SCAN": {"vacuum_step_hafnia_less_silica_eV": 0.193, "slab_gap_eV": 1.931, "highest_filled_state_shares": {"O": 0.69, "Si": 0.02, "Hf": 0.03, "Tl": 0.25, "Cs": 0.01}, "lowest_empty_state_shares": {"O": 0.32, "Si": 0.28, "Hf": 0.0, "Tl": 0.35, "Cs": 0.04}, "threshold_shift_V": -2.05, "largest_force_left_eV_per_angstrom": 0.455, "dopants": {"Cs": {"effective_coordination_number": 5.3, "oxygen_bond_angstrom": 3.149, "share_of_its_oxygens_on_Si": 0.39, "share_of_its_oxygens_on_Hf": 0.67}, "Tl": {"effective_coordination_number": 3.11, "oxygen_bond_angstrom": 2.505, "share_of_its_oxygens_on_Si": 0.54, "share_of_its_oxygens_on_Hf": 0.46}}, "Si_O_Si_bridges": 45, "oxygens_on_one_Si": 5, "O_O_bonds": 0}, "structure_from_the_learned_potentials": {"cell_angstrom": [10.5, 10.5, 30.0], "elements": "O O Si O Si O O O O O Si Si O O O O O O O Si O O Si O O O O O Si O O O O Si O Si O Si O O Si O O O Si O O O Si O Si Si Si Si Si O O O O O O O O O Si Si Si Si O Si O Si Hf O O O Hf Hf O O O O O O Hf Hf O O O O O O O O O O O O O O O Hf Hf O O Hf Hf O O Hf Hf O O O Hf O O Hf Hf Hf O Hf O O O O O Hf O O Hf Hf O Hf O O O O Hf Hf O O Hf Hf O O O Tl O Cs Cs Cs Tl Tl Tl Cs", "tags": "000100110111100000111011001101010000010101100100101111111100111110000000112212212121222121111221222222112111122221221122112121122211211112121112111111111111", "positions_angstrom": [[3.497, 2.172, 6.364], [4.709, 10.22, 8.691], [0.591, 2.062, 8.726], [7.476, 2.574, 9.435], [2.102, 1.363, 6.374], [1.678, 7.81, 5.266], [0.823, 2.112, 10.323], [4.244, 4.532, 12.938], [9.574, 1.588, 8.382], [8.608, 0.485, 10.613], [6.923, 4.028, 9.838], [9.348, 5.278, 11.566], [5.636, 3.893, 10.791], [1.025, 2.388, 5.708], [9.637, 4.157, 6.457], [4.038, 8.484, 5.918], [7.383, 0.137, 8.333], [5.687, 0.768, 6.524], [2.543, 2.282, 19.861], [4.241, 4.49, 11.329], [10.212, 6.047, 10.397], [10.448, 8.305, 8.999], [4.577, 1.012, 9.659], [8.064, 4.696, 10.765], [1.365, 6.654, 7.646], [8.922, 6.267, 8.077], [8.214, 7.728, 10.308], [2.33, 7.833, 9.934], [2.509, 8.99, 6.024], [8.764, 9.195, 12.496], [2.26, 10.498, 5.499], [3.152, 0.988, 10.432], [4.19, 7.248, 8.294], [8.236, 1.189, 9.201], [9.948, 6.637, 5.731], [6.011, 10.142, 7.665], [7.526, 5.428, 6.037], [3.89, 7.329, 9.881], [5.747, 3.474, 6.438], [5.007, 9.939, 12.864], [4.978, 2.168, 6.978], [8.837, 6.513, 12.555], [10.148, 4.243, 12.479], [4.911, 2.234, 8.621], [9.001, 5.64, 6.585], [6.549, 7.813, 12.504], [5.216, 6.1, 6.398], [1.629, 1.094, 7.922], [2.266, 2.162, 11.144], [0.963, 3.523, 8.085], [5.013, 8.368, 12.358], [9.426, 7.079, 9.387], [5.605, 0.889, 12.487], [4.731, 3.448, 14.125], [8.056, 7.796, 11.94], [4.008, 5.905, 10.605], [4.775, 8.378, 10.727], [3.002, 3.556, 10.849], [6.573, 4.87, 8.491], [2.074, 9.091, 7.576], [3.814, 7.706, 13.137], [5.662, 1.018, 10.866], [1.847, 1.864, 12.652], [4.775, 2.001, 13.258], [8.501, 0.252, 12.191], [6.244, 4.941, 6.884], [4.938, 7.596, 6.926], [1.471, 7.997, 8.572], [6.199, 8.6, 7.198], [1.042, 6.544, 6.047], [1.518, 5.007, 5.764], [0.704, 3.779, 6.483], [8.284, 6.558, 19.003], [4.894, 3.091, 20.053], [6.377, 6.53, 22.919], [9.877, 4.007, 22.729], [6.371, 4.373, 20.579], [8.127, 5.415, 23.211], [8.123, 9.294, 24.665], [8.23, 0.012, 21.089], [6.377, 4.006, 22.727], [2.727, 4.517, 18.373], [2.877, 6.53, 22.921], [1.193, 8.536, 19.408], [4.626, 5.416, 23.211], [1.125, 0.167, 23.197], [8.13, 6.855, 24.731], [6.155, 3.739, 14.718], [9.876, 1.287, 22.911], [4.854, 8.325, 19.909], [1.165, 6.732, 17.123], [1.369, 1.745, 17.323], [4.639, 5.311, 21.168], [4.624, 9.295, 24.669], [4.627, 6.854, 24.734], [7.82, 2.959, 20.226], [6.374, 9.258, 22.715], [4.625, 4.041, 24.68], [9.877, 6.532, 22.909], [4.625, 1.599, 24.726], [9.877, 9.261, 22.713], [6.378, 8.005, 24.302], [6.342, 9.414, 20.593], [4.566, 0.042, 21.155], [2.877, 9.256, 22.715], [1.04, 6.453, 19.039], [1.17, 0.88, 19.166], [8.173, 5.314, 21.126], [4.323, 1.733, 17.515], [1.126, 5.415, 23.21], [9.877, 8.003, 24.296], [1.127, 4.041, 24.682], [1.126, 1.599, 24.728], [1.103, 4.841, 20.904], [2.877, 8.004, 24.302], [2.876, 1.282, 22.91], [2.98, 10.298, 19.053], [2.865, 2.943, 17.111], [9.877, 2.748, 24.309], [6.376, 2.748, 24.307], [9.81, 10.334, 18.874], [2.963, 8.769, 20.452], [8.125, 4.041, 24.683], [10.219, 2.213, 19.792], [2.875, 4.005, 22.726], [6.341, 0.426, 19.213], [7.829, 8.324, 19.889], [4.625, 0.166, 23.195], [1.122, 6.854, 24.731], [6.376, 1.282, 22.913], [9.875, 9.106, 20.517], [3.049, 4.312, 20.386], [8.126, 1.599, 24.73], [4.393, 1.231, 19.488], [1.049, 10.374, 21.079], [6.565, 5.546, 19.005], [9.772, 5.03, 18.82], [1.125, 9.294, 24.668], [9.72, 3.992, 20.533], [8.126, 0.169, 23.196], [8.448, 7.252, 17.222], [9.942, 7.129, 20.167], [8.332, 1.295, 19.204], [2.876, 2.748, 24.305], [8.04, 1.836, 17.397], [2.766, 6.695, 20.022], [7.194, 0.828, 12.93], [2.037, 9.301, 12.558], [3.494, 3.451, 15.226], [4.48, 6.841, 17.429], [6.813, 10.051, 16.225], [1.91, 5.893, 14.241], [6.25, 3.419, 17.171], [10.192, 2.096, 12.692], [10.354, 8.58, 16.515], [9.057, 4.734, 15.74]]}, "structure_after_r2SCAN": {"cell_angstrom": [10.5, 10.5, 30.0], "elements": "O O Si O Si O O O O O Si Si O O O O O O O Si O O Si O O O O O Si O O O O Si O Si O Si O O Si O O O Si O O O Si O Si Si Si Si Si O O O O O O O O O Si Si Si Si O Si O Si Hf O O O Hf Hf O O O O O O Hf Hf O O O O O O O O O O O O O O O Hf Hf O O Hf Hf O O Hf Hf O O O Hf O O Hf Hf Hf O Hf O O O O O Hf O O Hf Hf O Hf O O O O Hf Hf O O Hf Hf O O O Tl O Cs Cs Cs Tl Tl Tl Cs", "tags": "000100110111100000111011001101010000010101100100101111111100111110000000112212212121222121111221222222112111122221221122112121122211211112121112111111111111", "positions_angstrom": [[3.497, 2.172, 6.364], [4.709, 10.22, 8.691], [0.591, 2.062, 8.726], [7.516, 2.588, 9.464], [2.102, 1.363, 6.374], [1.678, 7.81, 5.266], [0.836, 2.062, 10.32], [4.255, 4.563, 12.839], [9.574, 1.588, 8.382], [8.642, 0.439, 10.572], [6.904, 4.027, 9.841], [9.316, 5.267, 11.555], [5.576, 3.84, 10.711], [1.025, 2.388, 5.708], [9.637, 4.157, 6.457], [4.038, 8.484, 5.918], [7.383, 0.137, 8.333], [5.687, 0.768, 6.524], [3.472, 2.041, 19.144], [4.205, 4.477, 11.246], [10.192, 5.996, 10.366], [10.448, 8.305, 8.999], [4.594, 1.01, 9.663], [7.982, 4.744, 10.794], [1.365, 6.654, 7.646], [8.922, 6.267, 8.077], [8.242, 7.741, 10.298], [2.317, 7.835, 9.926], [2.509, 8.99, 6.024], [8.9, 9.191, 12.495], [2.26, 10.498, 5.499], [3.2, 1.001, 10.47], [4.19, 7.248, 8.294], [8.236, 1.189, 9.201], [9.948, 6.637, 5.731], [6.011, 10.142, 7.665], [7.526, 5.428, 6.037], [3.865, 7.341, 9.886], [5.747, 3.474, 6.438], [5.056, 9.972, 12.828], [4.978, 2.168, 6.978], [8.902, 6.526, 12.538], [10.132, 4.197, 12.409], [4.911, 2.234, 8.621], [9.001, 5.64, 6.585], [6.647, 7.916, 12.494], [5.216, 6.1, 6.398], [1.629, 1.094, 7.922], [2.269, 2.136, 11.17], [0.963, 3.523, 8.085], [5.058, 8.368, 12.442], [9.44, 7.073, 9.386], [5.685, 0.882, 12.418], [4.985, 3.51, 13.915], [8.132, 7.816, 11.932], [3.947, 5.88, 10.531], [4.733, 8.319, 10.817], [2.946, 3.554, 10.836], [6.573, 4.87, 8.491], [2.074, 9.091, 7.576], [4.126, 7.663, 13.472], [5.744, 0.984, 10.803], [1.831, 1.891, 12.684], [4.84, 2.022, 13.139], [8.546, 0.217, 12.144], [6.244, 4.941, 6.884], [4.938, 7.596, 6.926], [1.471, 7.997, 8.572], [6.199, 8.6, 7.198], [1.042, 6.544, 6.047], [1.518, 5.007, 5.764], [0.704, 3.779, 6.483], [9.214, 6.223, 18.547], [5.777, 2.777, 19.693], [7.329, 6.219, 22.447], [10.829, 3.696, 22.257], [7.313, 4.049, 20.09], [9.078, 5.104, 22.739], [9.074, 8.983, 24.193], [9.172, -0.294, 20.602], [7.328, 3.695, 22.255], [3.466, 4.404, 18.061], [3.828, 6.218, 22.448], [2.154, 8.318, 18.966], [5.578, 5.105, 22.739], [2.077, -0.144, 22.725], [9.081, 6.544, 24.259], [6.497, 3.841, 14.186], [10.827, 0.976, 22.439], [5.826, 8.041, 19.355], [2.029, 6.526, 16.723], [2.286, 1.28, 16.788], [5.616, 5.051, 20.693], [5.576, 8.984, 24.196], [5.578, 6.543, 24.262], [8.77, 2.649, 19.681], [7.325, 8.947, 22.243], [5.576, 3.73, 24.208], [10.828, 6.221, 22.437], [5.576, 1.288, 24.253], [10.828, 8.95, 22.241], [7.329, 7.694, 23.829], [7.288, 9.105, 20.119], [5.509, -0.266, 20.662], [3.828, 8.945, 22.242], [2.004, 6.181, 18.614], [2.099, 0.453, 18.717], [9.115, 4.986, 20.641], [5.308, 1.637, 17.051], [2.077, 5.104, 22.738], [10.828, 7.692, 23.824], [2.079, 3.73, 24.21], [2.077, 1.288, 24.256], [2.03, 4.558, 20.506], [3.828, 7.693, 23.83], [3.827, 0.971, 22.437], [3.976, 10.029, 18.533], [3.653, 2.672, 16.996], [10.828, 2.437, 23.837], [7.327, 2.437, 23.835], [10.744, 9.979, 18.416], [3.961, 8.484, 19.982], [9.076, 3.73, 24.211], [11.187, 1.911, 19.234], [3.826, 3.694, 22.254], [7.3, 0.113, 18.71], [8.767, 7.987, 19.455], [5.576, -0.145, 22.723], [2.073, 6.543, 24.259], [7.327, 0.971, 22.441], [10.793, 8.78, 20.084], [3.986, 4.076, 20.018], [9.077, 1.288, 24.257], [5.393, 0.939, 18.966], [1.992, 10.134, 20.619], [7.502, 5.179, 18.488], [10.749, 4.73, 18.398], [2.076, 8.983, 24.195], [10.67, 3.651, 20.088], [9.077, -0.142, 22.724], [9.363, 7.001, 16.808], [10.89, 6.836, 19.706], [9.289, 0.968, 18.688], [3.828, 2.437, 23.833], [9.133, 1.343, 16.833], [3.698, 6.466, 19.679], [7.258, 0.808, 12.896], [2.906, 10.361, 14.65], [3.961, 3.472, 15.19], [5.261, 6.447, 16.643], [7.606, 9.525, 15.898], [1.906, 6.132, 13.643], [7.348, 3.193, 16.441], [10.144, 2.08, 12.586], [11.143, 8.308, 16.182], [10.714, 3.732, 15.795]]}, "run_times": ["melt and quench of 2 cells with the learned potential PET-MAD, 64 runs (156 atoms): 1,880 to 4,487 s each on 4 vCPUs (AMD EPYC, Intel Xeon).", "r²SCAN relaxation, 124 runs (156 atoms): 123 to 1,184 s each on 16 vCPUs (AMD EPYC, Intel Xeon).", "HSE06 single point, 4 runs (156 atoms): 455 to 1,571 s each on 16 vCPUs (AMD EPYC, Intel Xeon)."]}